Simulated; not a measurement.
{"formula": "K3Na3ScBr8", "space_group": "R-3m", "property": "effective masses", "method": {"name": "r²SCAN+rVV10 without spin–orbit coupling or phonons, as the bare bands' conductivity masses, averaged over each edge's carriers at 300 K", "program": "The DFT code and BoltzTraP2 26.3.1"}, "notes": ["A carrier's mass is the harmonic mean over directions.", "The distance to the next band is the least at one k-point, among the states within 0.1 eV of the edge.", "A density-of-states mass is that of one band with both spins which would hold as many carriers.", "The moments are held in their order, which a real crystal may have lost at 300 K. Another order, even of nearly the same energy, can halve or double a heavy mass.", "Values are capped at 50 mₑ. A heavier mass is only rough, and the interpolation's noise can make it far too light.", "Coordinates of k are in the reciprocal axes of the conventional cell.", "The remaining notes are on the crystal's structure and ground state.", "Without a U, the gap in r²SCAN+rVV10 of a compound with moments on an open d shell can be several times too narrow.", "r²SCAN+rVV10 can choose the wrong magnetic order, or give one to a crystal that really has none."], "caution": "Some of these results are doubtful; see the notes after them.", "structure": {"cell": {"a": 8.571, "c": 22.098}, "sites": [["K", "9d", 0.5, 0, 0.5], ["Na", "9e", 0.5, 0, 0], ["Sc", "3a", 0, 0, 0], ["Br", "6c", 0, 0, 0.259], ["Br", "18h", 0.1583, 0.8417, 0.0693]], "relaxed_in": "r²SCAN+rVV10", "starting_structure": "a calculated one from the Alexandria database"}, "values": {"electron_mass_mₑ": 9.5, "electron_masses_by_direction_mₑ": {"in the ab plane": 10, "along c": 8.2}, "electron_density_of_states_mass_mₑ": 7.0, "effective_density_of_conduction_states_at_300_K_per_cm3": 4.6e+20, "conduction_bottom_at": "Γ", "distance_to_the_next_conduction_band_of_its_spin_eV": 0.0, "distance_to_the_conduction_bottom_of_the_other_spin_eV": 0.08, "hole_mass_mₑ": 17, "hole_masses_by_direction_mₑ": {"in the ab plane": 13, "along c": "over 50"}, "hole_density_of_states_mass_mₑ": 10, "effective_density_of_valence_states_at_300_K_per_cm3": 8.5e+20, "valence_top_at": "near k = (0.27, 0.44, 0.44)", "distance_to_the_next_valence_band_of_its_spin_eV": "over 3", "distance_to_the_valence_top_of_the_other_spin_eV": "over 3"}, "ground_state": {"method": "r²SCAN+rVV10", "program": "dft", "energy_above_hull_meV_per_atom": 41, "magnetic_order": "ferromagnetic", "kind_of_order_is_decided_in_this_method": false}, "notes_on_the_results": {"notes": ["Two bands of one spin meet at the conduction bottom, to within 5 meV.", "Holes, whose edge lies at a point near k = (0.27, 0.44, 0.44): 12.8 mₑ in the ab plane and 64 along c, with a harmonic mean of 17.4. Their density-of-states mass, that of one band with both spins which would hold as many carriers as all their valleys do, is 10.5 mₑ. At the edge's own wavevector, the next band of its spin lies 4.60 eV lower. Among the states within 0.1 eV of the edge, that vertical distance falls to about 4.33 eV. The other spin's edge lies about 4.42 eV lower.", "The gap of these bands, 0.65 eV, is well under HSE06's, 1.56, so their edges may be other states than the real ones, or have other shapes.", "The remaining notes are on the crystal's structure and ground state.", "The magnetic order is undecided, since the lowest states are too close to rank with confidence. The spins lie 8.6 Å or more apart and hardly couple, so they would be paramagnetic at all but the lowest temperatures."], "on_the_method": {"known_error": "We have no test on magnets or on bands as narrow as its electrons' and holes', whose masses depend strongly on the functional, and whose real carriers often hop as small polarons."}}, "run_times": {"this_property": ["r²SCAN+rVV10 single point with band energies, 6 runs (15 atoms, 128 k-points, spin-polarised): from 11 s (bands at 1 k-point) to 61 s (bands at 320 k-points) on 16 vCPUs (Intel Xeon), summing to 3.5 min.", "BoltzTraP2, band interpolation and Boltzmann transport (15 atoms, 7 bands, 146 irreducible k-points): 3 s on 4 vCPUs (Intel Xeon).", "Together these used 56 vCPU-minutes."]}}